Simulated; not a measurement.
{"formula": "Ca3CoIn3Sn2", "space_group": "P-62m", "property": "relaxed structure and formation energy", "method": {"name": "r²SCAN", "program": "dft", "known_error": "On magnetic metals in our tests, it missed measured formation enthalpies by 0.08 eV per atom and volumes by 2% on average. Its competing phases and elements may have used any of our builds. Put on one zero, their energies agreed within 0.13 meV per atom in nine of ten, but about one magnetic run in fifty ended in another state."}, "notes": ["A learned potential took the relaxation's first steps, and DFT finished it. No distortion of lower symmetry was looked for, except any that an order of spins or orbitals brings, so the crystal may be unstable against one.", "The values with spin–orbit coupling rest on a further run, with no atom moved and the spins started along c. All the others leave it out.", "The hull is built from a list of measured and predicted phases of these elements, in the same method. Most of those were relaxed by a learned potential and then loosely by DFT, which in a few left the potential's cell as it was.", "In our tests the cohesive energies of 22 transition metals missed by 0.4 eV per atom on average, and a compound carries its elements' errors in proportion.", "The states at the Fermi level are averaged over about 0.1 eV.", "Our list of phases has no other structure of this formula, so none was compared.", "r²SCAN puts the magnetic metals Cr, Fe and Co too low in energy beside many of their compounds, so one that has been made can seem unstable, most of all where that element is among its competing phases. In our tests, the formation energies of CoSb, Co₂P, Zr₂Co, HfCo₂, FeGe, FeSi and Cr₃Si lay about 0.1 to 0.2 eV per atom above measured ones, but those of Pt's alloys with Cr or Fe (CrPt₃, FePt, FePt₃ and Fe₃Pt) lay about as far below. r²SCAN puts grey tin, the reference for Sn, about 0.1 eV per atom too far below white tin, the metal (against the real difference in Mehl et al., arXiv:2010.07168). So a metal's formation energy can be about 0.1 eV too high for each Sn atom, as our fit to measured intermetallics also finds, with a wide scatter. That changes its energy above the hull only where elemental Sn is a competing phase."], "caution": "Some of these results are doubtful; see the notes after them.", "structure": {"cell": {"a": 8.078, "c": 3.939}, "sites": [["Ca", "3f", 0.3857, 0, 0], ["Co", "1a", 0, 0, 0], ["In", "3g", 0.7661, 0, 0.5], ["Sn", "2d", "1/3", "2/3", 0.5]], "relaxed_in": "r²SCAN", "before_relaxation": {"source": "a calculated one from the Alexandria database", "space_group": "P-62m", "cell": {"a": 8.009, "c": 4.055}, "sites": [["Ca", "3f", 0.3887, 0, 0], ["Co", "1a", 0, 0, 0], ["In", "3g", 0.7685, 0, 0.5], ["Sn", "2d", "1/3", "2/3", 0.5]]}}, "values": {"formation_energy_eV_per_atom": -0.434, "energy_above_hull_meV_per_atom": 121, "cohesive_energy_eV_per_atom": 3.18, "band_gap_eV": 0.0, "states_at_fermi_level_per_eV_per_atom": 0.24, "unenhanced_sommerfeld_coefficient_mJ_per_K2_per_mol_of_atoms": 0.56, "density_g_per_cm3": 5.68, "volume_Å3_per_atom": 24.73, "magnetic_order": "antiferromagnetic", "kind_of_order_is_decided_in_this_method": true, "net_moment_μB_per_formula_unit": 0.0, "formation_energy_with_spin_orbit_eV_per_atom": -0.437, "band_gap_with_spin_orbit_eV": 0.0, "states_at_fermi_level_with_spin_orbit_per_eV_per_atom": 0.24, "dimensions_of_bonding": 3, "is_polar": false, "nearest_neighbours_Å": {"Co–In": 2.73, "Ca–Co": 3.12, "In–Sn": 3.17}, "neighbours": {"Ca": "1 Co at 3.12 Å, 4 Sn at 3.19 Å and 6 In (4 at 3.36 and 2 at 3.65 Å)", "Co": "6 In at 2.73 Å and 3 Ca at 3.12 Å", "In": "2 Co at 2.73 Å (92° apart), 2 Sn at 3.17 Å, 2 In at 3.27 Å and 6 Ca (4 at 3.36 and 2 at 3.65 Å)", "Sn": "3 In at 3.17 Å and 6 Ca at 3.19 Å"}, "shortest_distances_of_other_pairs_Å": {"Ca–Ca": 3.94, "Co–Co": 3.94, "Sn–Sn": 3.94}, "lowest_mixture_of_other_formulas": [{"formula": "CaIn2", "space_group": "P6_3/mmc", "share_of_atoms": 0.5, "formation_energy_eV_per_atom": -0.594, "structure_is_from": "the Materials Project"}, {"formula": "CaSn", "space_group": "Cmcm", "share_of_atoms": 0.222, "formation_energy_eV_per_atom": -0.75, "structure_is_from": "the Materials Project"}, {"formula": "CaSn2", "space_group": "R-3m", "share_of_atoms": 0.167, "formation_energy_eV_per_atom": -0.548, "structure_is_by_analogy": true}, {"formula": "Co", "share_of_atoms": 0.111}], "energy_above_that_mixture_meV_per_atom": 121}, "notes_on_the_results": {"notes": ["The formation energy is relative to fcc Ca, ferromagnetic fcc Co (lower in r²SCAN than its usual form), tetragonal In and grey Sn.", "Only some starts reach its moments, and DFT often gives such a metal moments that the real one lacks, so this one's may not be real.", "Its electrons could fill whole bands, but these overlap the next by at least 0.96 eV."]}, "run_times": {"relaxation_and_ground_state": ["The learned potential PET-OMat, first guess at the structure, which DFT may not use (9 atoms): 8 s on 4 vCPUs (AMD EPYC).", "r²SCAN single point, 8 runs (9 atoms): from 11 s (250 k-points, light settings) to 25 s (250 k-points, spin-polarised, light settings) on 4 vCPUs (AMD EPYC), summing to 2.6 min.", "r²SCAN single point, 6 runs: from 10 s (18 atoms, 5×5×5 k-mesh, spin-polarised, light settings) to 71 s (36 atoms, 120 k-points, spin-polarised, light settings) on 16 vCPUs, summing to 3.1 min.", "r²SCAN relaxation, 5 runs: from 8 s (9 atoms, 250 k-points, 4 steps) to 35 s (18 atoms, 96 k-points, spin-polarised, 5 steps) on 16 vCPUs (AMD EPYC), summing to 1.7 min.", "r²SCAN single point with band energies (18 atoms, 200 k-points, bands at 102 k-points, spin-polarised): 95 s on 16 vCPUs (AMD EPYC).", "r²SCAN single point with density of states (18 atoms, 48 k-points, 384-point k-mesh for the density of states, spin-polarised): 39 s on 16 vCPUs (AMD EPYC).", "r²SCAN+SOC single point with density of states (18 atoms, 48 k-points, 384-point k-mesh for the density of states): 1.7 min on 16 vCPUs (AMD EPYC).", "Together these used 2.5 vCPU-hours."]}}